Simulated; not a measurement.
{"formula": "Ca2ScPt4Si3", "space_group": "P-4m2", "property": "Bader charges", "method": {"name": "r²SCAN, with Bader's analysis of the density", "program": "our DFT code", "known_error": "In our tests on over 100 crystals, our DFT code's and VASP's mean charges of an element differed by 0.01 e in the median, and by about 0.3 e at most, in perchlorates, where our DFT code's match a calculation with all the electrons."}, "notes": ["Sites are numbered by element in the order of the structure's list, and are given only where an element's atoms differ by 0.05 e or more.", "A Bader charge is not an oxidation state: in a salt it's usually smaller, and in an alloy it also counts how the atoms share the space.", "Our own script averages the atoms' charges, and gives any maximum of the density on a bond between two like atoms of a non-metal or metalloid to those atoms.", "Electrons between the atoms, as in an electride, count as an atom's unless the density has a maximum there.", "The values leave out spin–orbit coupling."], "structure": {"cell": {"a": 4.175, "c": 10.519}, "sites": [["Ca", "2g", 0, 0.5, 0.2623], ["Sc", "1a", 0, 0, 0], ["Pt", "1c", 0.5, 0.5, 0.5], ["Pt", "1d", 0, 0, 0.5], ["Pt", "2g", 0, 0.5, 0.8491], ["Si", "1b", 0.5, 0.5, 0], ["Si", "2g", 0, 0.5, 0.6245]], "relaxed_in": "r²SCAN", "starting_structure": "a calculated one from the Alexandria database"}, "values": {"mean_charges_e": {"Ca": 1.43, "Sc": 1.57, "Pt": -1.58, "Si": 0.62}, "charges_of_unlike_sites_e": {"Pt1": -1.25, "Pt2": -1.29, "Pt3": -1.88, "Si1": -0.06, "Si2": 0.97}, "mean_basin_volumes_Å3": {"Ca": 13.1, "Sc": 10.7, "Pt": 25.8, "Si": 14.4}}, "ground_state": {"method": "r²SCAN", "program": "our DFT code", "energy_above_hull_meV_per_atom": 71, "magnetic_order": "none"}, "run_times": {"this_property": ["Our DFT code, r²SCAN single point with Bader charges (10 atoms, 486 k-points): 53 s on 4 vCPUs (Intel Xeon)."]}}